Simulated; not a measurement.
{"fragment": "Al(N(CH3)2)2(hfac)", "formula": "AlC9H13N2O2F6", "abbreviations": {"hfac": "hexafluoroacetylacetonate, C5HO2F6"}, "face": "η₂-CuAl(001)", "about": "Part of a network of reactions for the thermal atomic layer deposition of CuAl on itself. The slab was cut from the crystal at rev-vdW-DF2's lattice (a = 12.064, b = 4.085, c = 6.914 Å), and is 11.3 Å thick, with its lowest 70% of atoms held and Al and Cu outermost. That cell is monoclinic, with β = 124.9°. In rev-vdW-DF2 it had the lowest surface energy of 43 endings of 6 low-index faces that aren't polar, each in its smallest cell, at chemical potentials midway between those of the film's equilibria with its two neighbouring solids. In rev-vdW-DF2's tests of this slab with Cl, CO and an adatom, a finer k-mesh than the energies' moved an energy of adsorption by up to 0.02 eV (1.6%), a wider cell (where the site was the same) by 0.01 eV (1.1%), and more held layers by 0.05 eV (3.6%), where the percentages are of those energies' mean size. The film is taken to be this form of the crystal, though it may grow in another, or be amorphous.", "method": "Plane-wave PAW DFT. rev-vdW-DF2 made the structures and vibrations, from starts that learned potentials proposed, and r²SCAN+rVV10, optB88-vdW and RPBE are single points on those structures. optB88-vdW is close kin to rev-vdW-DF2, so their agreement shows little, and RPBE has no dispersion, so it binds large fragments too weakly. A star marks what is adsorbed. Each fragment is alone in its cell on a clean face, where a film that grows is crowded and rough. Energies are electronic, with no zero-point energy unless they say so. The slab is Al72Cu66, with its lowest 96 atoms held, in a cell of 1.48 nm² by 30 Å, with a dipole correction. Its k-mesh is 2×2 shifted for structures and 3×3 shifted for energies, which are extrapolated from a Gaussian smearing of 0.2 eV. Each energy had a search for lower electronic states. rev-vdW-DF2's also tested for a magnet, and the other methods have spin only where it found one. Free molecules and solids were relaxed in rev-vdW-DF2 too, in cells and meshes of their own, and each method has one cutoff for them and the slab. Atoms count as bonded within 1.22 times the sum of their covalent radii plus 0.1 Å, and hollows of different stacking aren't told apart. Wavenumbers are with the slab held still, so by the reduced mass the stretch of a bond to one of its atoms is too low, by up to about half where that atom is much the lighter.", "search": "The learned potential PET-MAD relaxed 112 starts, which were made by docking it at random sites. It then tried 96 changes to the lowest. Another learned potential relaxed 144 more starts. DFT relaxed 4 of the proposed structures.", "known_errors": ["Against 9 binding energies of H, O and small molecules on Ru, Rh and Ir, derived from measurements, the mean absolute error was 0.33 eV (29% of the mean size) in rev-vdW-DF2, 0.49 (43%) in r²SCAN+rVV10, 0.33 (29%) in optB88-vdW and 0.29 (25%) in RPBE. In rev-vdW-DF2, all of them were too strong. RPBE's error is mostly that of NH₃ and two alkanes, which it binds too weakly or not at all. In rev-vdW-DF2, 7 differences between them of over 0.2 eV (0.61 on average) were 25% off, and 100% had the right sign. So rev-vdW-DF2 missed our pass mark (0.2 eV and 25%, with differences under 50% off and 85% right in sign). Trends between faces are barely tested. No measured case had a halogen, a precursor or a large ligand, or was on Mo or a compound.", "In all 26 whole reactions that were checked against tabulated enthalpies (of metal halides, carbonyls and RuO₄), all four methods put the way from the gaseous precursor to the film too far uphill, by a mean 1.6 to 1.9 eV a molecule (47% to 57% of the mean size). Their spread doesn't show this error, and how it's shared among the steps is unknown.", "A random 75 early fragments were searched again, about three times as hard and from another seed. In rev-vdW-DF2 that found a state over 0.1 eV lower (3% of a mean formation energy) in 6 of them, by at most 0.8 eV. The larger ones among them had had about 50 to 65 starts on PET-MAD, where later ones have 112."], "first_starts_that_became_something_else_on_PET-MAD": {"Al(CF2C(O)CHC(CF3)O)(N(CH3)2)2* + F*": 26, "Al(CF2C(O)CHC(CF2)O)(N(CH3)2)2* + 2 F*": 5, "Al(CF2C(O)CHFC(CF)O)(N(CH3)2)2* + 2 F*": 1, "Al(cyclo[C(CF3)(O)C(CF3)(O)CH])(N(CH3)2)2*": 1, "others": 2}, "adsorption_energy_eV": {"reaction": "Al(N(CH3)2)2(hfac)(g) → Al(N(CH3)2)2(hfac)*", "rev-vdW-DF2": -3.78, "r²SCAN+rVV10": -4.14, "optB88-vdW": -4.11, "RPBE": -1.16, "range": "2.98 eV, 90% of their mean size (0.36 eV without RPBE)", "signs": "agree"}, "formation_energy_eV": {"reaction": "Al(solid) + 9 CH4(g) + 2 NH3(g) + 2 H2O(g) + 6 HF(g) → Al(N(CH3)2)2(hfac)* + 19.5 H2(g)", "rev-vdW-DF2": 7.43, "r²SCAN+rVV10": 8.29, "optB88-vdW": 6.49, "RPBE": 12.91, "range": "6.42 eV, 73% of their mean size (1.80 eV without RPBE)", "signs": "agree"}, "desorption": {"about": "Whole, by detailed balance with an ideal gas, assuming that every collision sticks with no barrier, on 15 sites a nm². It may react sooner. The adsorbate's atoms vibrate harmonically on a rigid slab, with imaginary modes and those under 50 cm⁻¹ raised to that, which understates the entropy of what is loosely bound.", "°C": [200, 300, 400], "rev-vdW-DF2_zero_point_change_on_adsorbing_eV": 0.01, "free_energy_of_adsorption_at_10_Pa_eV": {"rev-vdW-DF2": [-2.06, -1.7, -1.35], "r²SCAN+rVV10": [-2.42, -2.06, -1.71], "optB88-vdW": [-2.39, -2.03, -1.68], "RPBE": [0.56, 0.92, 1.27]}, "log10_rate_constant_per_s": {"rev-vdW-DF2": [-18.3, -11.3, -6.5], "r²SCAN+rVV10": [-22.1, -14.5, -9.2], "optB88-vdW": [-21.8, -14.2, -9.0], "RPBE": [9.7, 11.7, 13.1], "range": [31.8, 26.2, 22.3], "range_without_RPBE": [3.8, 3.2, 2.7]}}, "in_rev-vdW-DF2": {"bonded": "Al to 2 Al and 1 Cu; N to 1 Al; O to 1 Al (×2); C to 1 Al", "bonds_to_the_slab_Å": {"Al1–Cu(s)": [2.92], "Al1–Al(s)": [2.92, 3.04], "N15–Al(s)": [1.97], "O20–Al(s)": [1.82], "C21–Al(s)": [2.2], "O25–Al(s)": [1.94]}, "own_bonds_Å": {"Al1–N6": 1.81, "C2–N6": 1.45, "N6–C7": 1.45, "Al1–N15": 2.06, "C11–N15": 1.49, "N15–C16": 1.48, "Al1–O20": 2.03, "O20–C21": 1.45, "C21–C22": 1.47, "C22–C24": 1.34, "Al1–O25": 1.91, "C24–O25": 1.39, "C24–C26": 1.5, "C26–F27": 1.37, "C26–F28": 1.35, "C26–F29": 1.36, "C21–C30": 1.53, "C30–F31": 1.36, "C30–F32": 1.37, "C30–F33": 1.36}, "bader_charge_e": -2.03, "bader_charges_e": {"Al1": 2.26, "C2": 0.35, "N6": -1.38, "C7": 0.36, "C11": 0.28, "N15": -1.48, "C16": 0.29, "O20": -1.4, "C21": 0.04, "C22": -0.0, "C24": 0.46, "O25": -1.42, "C26": 1.72, "F27": -0.62, "F28": -0.63, "F29": -0.65, "C30": 1.68, "F31": -0.62, "F32": -0.64, "F33": -0.66}, "work_function_eV": {"clean": 4.1, "with_it": 4.3}, "d_band_centre_of_the_bonded_atoms_when_clean_eV": -3.42, "largest_move_of_a_slab_atom_Å": 0.55, "wavenumbers_cm-1": "35 39 54 56 61 71 80 85 100 103 117 141 152 154 170 192 205 212 224 234 247 263 267 278 284 297 302 311 325 340 351 363 380 404 438 456 469 478 494 503 526 558 593 614 619 637 682 737 774 845 865 871 922 973 998 1004 1026 1048 1055 1057 1071 1078 1085 1095 1121 1134 1134 1157 1168 1195 1252 1257 1297 1381 1395 1406 1417 1419 1420 1426 1434 1439 1452 1453 1472 1634 2831 2837 2867 2884 2889 2898 2960 2977 2989 3005 3019 3022 3100", "poses_and_their_eV_above_it_on_the_structures_mesh": [["Al to 2 Al and 1 Cu; N to 1 Al; O to 1 Al (×2); C to 1 Al", 0.0], ["Al to 2 Al and 1 Cu; N to 1 Al (×2); O to 1 Al; C to 1 Al (×2)", 0.11], ["Al to 3 Al and 2 Cu; N to 1 Al (×2); O to 1 Al (×2); C to 1 Al", 0.11], ["N to 1 Al; O to 1 Al (×2); C to 1 Cu", 0.2]], "structure_Å": "Al1 0.00 0.00 2.21; C2 1.21 1.86 4.02; H3 1.19 2.47 3.11; H4 0.76 2.46 4.84; H5 2.28 1.70 4.29; N6 0.51 0.60 3.84; C7 0.45 -0.14 5.08; H8 -0.09 -1.09 4.96; H9 -0.10 0.44 5.85; H10 1.45 -0.36 5.50; C11 2.05 -1.96 2.91; H12 1.85 -1.98 3.99; H13 2.62 -2.87 2.65; H14 2.67 -1.08 2.68; N15 0.77 -1.91 2.16; C16 -0.07 -3.03 2.65; H17 -0.27 -2.93 3.73; H18 -1.04 -3.06 2.12; H19 0.45 -4.00 2.49; O20 -0.87 1.76 1.69; C21 -2.18 2.26 2.05; C22 -2.98 1.23 2.73; H23 -3.80 1.58 3.36; C24 -2.76 -0.09 2.69; O25 -1.76 -0.70 1.94; C26 -3.49 -1.06 3.58; F27 -2.66 -1.54 4.55; F28 -4.55 -0.48 4.20; F29 -3.95 -2.16 2.92; C30 -2.04 3.45 2.99; F31 -1.61 3.13 4.24; F32 -3.26 4.06 3.16; F33 -1.18 4.40 2.54; Cu(s) 1.92 0.48 0.06; Al(s) 1.22 -1.98 0.24; Al(s) -0.07 1.99 0.07; Al(s) -3.33 2.78 0.25; Al(s) -2.26 -1.01 0.09"}, "run_times": ["a search for a fragment's poses with the learned potential PET-MAD (171 atoms): 1,943 s on 16 vCPUs (Intel Xeon).", "relaxations with a learned potential, and not DFT (171 atoms): 39 s on one shared H100.", "rev-vdW-DF2 relaxation of a slab, 5 runs (138 to 171 atoms): 83 to 1,583 s each on 16 vCPUs (AMD EPYC, Intel Xeon).", "rev-vdW-DF2 single point on a slab, with a search for lower electronic states, 2 runs (138 atoms): 58 to 892 s each on 16 vCPUs (AMD EPYC, Intel Xeon).", "r²SCAN+rVV10 single point on a slab, with a search for lower electronic states, 2 runs (138 to 171 atoms): 311 to 1,550 s each on 16 vCPUs (AMD EPYC, Intel Xeon).", "optB88-vdW single point on a slab, with a search for lower electronic states, 2 runs (138 to 171 atoms): 232 to 238 s each on 16 vCPUs (Intel Xeon).", "RPBE single point on a slab, with a search for lower electronic states, 2 runs (138 to 171 atoms): 108 to 166 s each on 16 vCPUs (AMD EPYC, Intel Xeon).", "a run of the DFT code that needed more memory (171 atoms): 983 s on 16 vCPUs (AMD EPYC).", "rev-vdW-DF2 single point on a slab, with a search for lower electronic states (171 atoms): 388 s on 32 vCPUs (AMD EPYC).", "rev-vdW-DF2 force constants of an adsorbate by finite differences in the DFT code, 6 runs (171 atoms): 883 to 3,710 s each on 16 vCPUs (AMD EPYC, Intel Xeon)."]}